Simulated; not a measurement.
{"formula": "CaZn2F6", "space_group": "P-31m", "property": "large polarons", "method": {"name": "r²SCAN, by Fröhlich's model and Feynman's solution of it, from the band masses, the Born charges and the vibrations at Γ", "program": "dft", "known_error": "In our tests on six simple semiconductors and halides, the electrons' coupling lay within 20% of the value that follows from measurements in five (listed by Devreese, arXiv:cond-mat/0004497) and was half of it in CuCl (whose measured phonon we took from memory), and holes, edges of d or f bands and compounds of Pb, Bi or Po weren't tested."}, "notes": ["Masses are in electron masses, at the polar phonons' energy from each band edge, and α is the Fröhlich coupling. The model leaves out short-range forces, which can trap a carrier whatever its α.", "Here k is in the reciprocal vectors of the cell that is given.", "The remaining notes are on the crystal's structure and ground state.", "The gap of a halide in r²SCAN is typically 25 to 35% too narrow, by our tests."], "values": {"electron_frohlich_coupling": 3.82, "electron_polaron_binding_meV": 203, "electron_polaron_mass_m_e": 1.3, "hole_frohlich_coupling": 10.9, "hole_polaron_binding_meV": null, "hole_polaron_mass_m_e": null, "mean_longitudinal_polar_phonon_meV": 50}, "structure": {"cell": {"a": 5.25, "c": 4.883}, "sites": [["Ca", "1a", 0, 0, 0], ["Zn", "2d", "1/3", "2/3", 0.5], ["F", "6k", 0.3516, 0, 0.2746]], "relaxed_in": "r²SCAN", "starting_structure": "a calculated one from the Alexandria database"}, "ground_state": {"method": "r²SCAN", "program": "dft", "energy_above_hull_meV_per_atom": 17, "magnetic_order": "none"}, "notes_on_the_results": {"notes": ["ε∞ is 2.23 and ε₀ is 7.11, and 1/ε∞ − 1/ε₀, as a mean over directions, is 0.308. The longitudinal polar modes that screen most lie between 25 and 61 meV.", "Electrons, at Γ: the conductivity mass is 0.55, and α uses ⟨√m⟩² = 0.55. Summed over the polar modes, α is 3.82, and with a mean phonon of 50 meV the length √(ħ/2mω) is 11.8 Å. The polaron is bound by 203 meV, and its mass is 1.3.", "Holes, at a point near k = (0.66, −0.33, 0.1): the conductivity mass is 3.9, and α uses ⟨√m⟩² = 4.3. Summed over the polar modes, α is 10.87, and with a mean phonon of 50 meV the length √(ħ/2mω) is 4.2 Å. The polaron is bound by 767 meV, and its mass is 1100. By direction and band, the masses run from about 3.0 to 12 or more, so one mass stands for them only roughly. The polaron's binding and mass count as no value, since so strongly coupled a carrier may well trap itself and hop, which a large polaron's model doesn't describe. Another valley at A, 0.09 eV further from the gap, is left out."]}, "run_times": {"this_property": ["r²SCAN DFPT Γ-point phonons, permittivity and Born charges with their ground state (9 atoms, 96 k-points, further k-points of its own for the field's response): 13 s on 16 vCPUs (AMD EPYC).", "r²SCAN single point with band energies, 6 runs (9 atoms, 96 k-points): from 5 s (bands at 9 k-points) to 17 s (bands at 197 k-points) on 4 vCPUs (AMD EPYC), summing to 47 s.", "Together these used 6.6 vCPU-minutes."]}}